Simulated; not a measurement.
{"formula": "Sb2SeS2", "space_group": "C2/m", "property": "Seebeck coefficient against doping and temperature", "of": {"carriers": "holes"}, "method": {"name": "Boltzmann equation at a constant relaxation time, on HSE06's bands with spin–orbit coupling, as our own script fitted them to its levels and r²SCAN's", "program": "The DFT code and BoltzTraP2 26.3.1", "known_error": "In our only tests with gaps over 1 eV in r²SCAN, on three oxides and TiCoSb, whose gaps reach 2.2 eV, it fell short of all 14 measured coefficients, typically by a third. Our checks add no k-points between the lines that a note describes, so a value can occasionally be off by several times what they show, above all where many bands cross near an edge, as in a supercell."}, "notes": ["Each mass is that of one parabolic band with as many holes and the same conductivity or Seebeck coefficient.", "The values without an axis are for grains of all orientations side by side. In so low a symmetry the axes are the conductivity's principal ones, which are found anew at each doping and temperature.", "While one sign of carrier conducts, the coefficient depends on how the relaxation time changes with energy, and not on its length. The second set of values has scattering in proportion to the density of states, which in doped crystals missed measurements by more, nearly always falling short, and sometimes had the wrong sign.", "Doping only moves the Fermi level in the static crystal's bands, which is crude at 10²¹ per cm³. Phonon drag and polarons are left out, and whether the crystal can be so doped or so heated isn't calculated.", "The remaining notes are on the crystal's structure and ground state.", "Without spin–orbit coupling, a narrow gap in r²SCAN+rVV10 of a compound of Sb, Te, Hg or Tl can be too wide as well as too narrow."], "caution": "Some of these results are doubtful; see the notes after them.", "values": {"net_doping_per_cm3": [1e+18, 1e+19, 1e+20, 1e+21], "seebeck_coefficient_microvolt_per_K": {"300 K": [497, 300, 117, 58], "600 K": [595, 398, 212, 96], "900 K": [667, 471, 280, 127]}, "seebeck_coefficient_with_scattering_by_density_of_states_microvolt_per_K": {"300 K": [464, 268, 75, -4], "600 K": [529, 331, 135, 5], "900 K": [580, 385, 189, 36]}, "seebeck_coefficient_by_axis_microvolt_per_K": {"best conducting": {"300 K": [490, 293, 108, 65], "600 K": [580, 382, 225, 106], "900 K": [682, 487, 296, 140]}, "second": {"300 K": [505, 308, 124, 50], "600 K": [608, 410, 196, 80], "900 K": [648, 451, 260, 106]}, "third": {"300 K": [500, 304, 135, 52], "600 K": [619, 422, 233, 105], "900 K": [682, 492, 299, 147]}}, "conductivity_over_relaxation_time_1e18_per_ohm_m_s": {"300 K": [0.051, 0.5, 4.8, 25], "600 K": [0.041, 0.41, 3.8, 24], "900 K": [0.031, 0.31, 2.9, 21]}, "conductivity_over_relaxation_time_by_axis_1e18_per_ohm_m_s": {"best conducting": {"300 K": [0.08, 0.79, 7.3, 40], "600 K": [0.059, 0.59, 5.4, 38], "900 K": [0.046, 0.46, 4.4, 35]}, "second": {"300 K": [0.065, 0.65, 6.6, 31], "600 K": [0.057, 0.56, 5.3, 28], "900 K": [0.041, 0.41, 3.8, 25]}, "third": {"300 K": [0.0075, 0.075, 0.72, 4.1], "600 K": [0.0069, 0.069, 0.66, 4.3], "900 K": [0.0059, 0.058, 0.56, 4.2]}}, "undoped_seebeck_coefficient_microvolt_per_K": {"600 K": -278, "900 K": -238}, "undoped_seebeck_coefficient_with_scattering_by_density_of_states_microvolt_per_K": {"600 K": -388, "900 K": -342}, "undoped_seebeck_coefficient_by_axis_microvolt_per_K": {"best conducting": {"600 K": -318, "900 K": -271}, "second": {"600 K": null, "900 K": -81}, "third": {"600 K": -749, "900 K": -458}}, "undoped_conductivity_over_relaxation_time_1e18_per_ohm_m_s": {"600 K": 1.5e-05, "900 K": 0.0022}, "undoped_conductivity_over_relaxation_time_by_axis_1e18_per_ohm_m_s": {"best conducting": {"600 K": 2.1e-05, "900 K": 0.0033}, "second": {"600 K": 1.6e-05, "900 K": 0.0021}, "third": {"600 K": 7.3e-06, "900 K": 0.001}}, "undoped_carriers_of_each_sign_per_cm3": {"600 K": 140000000000000.0, "900 K": 2.5e+16}, "fermi_level_below_the_valence_band_top_eV": {"300 K": [-0.09, -0.03, 0.06, 0.23], "600 K": [-0.23, -0.11, 0.02, 0.21], "900 K": [-0.42, -0.24, -0.05, 0.18]}, "conductivity_mass_in_electron_masses": {"300 K": [0.56, 0.56, 0.58, 1.1], "600 K": [0.69, 0.69, 0.75, 1.2], "900 K": [0.91, 0.91, 0.96, 1.3]}, "seebeck_mass_in_electron_masses": {"300 K": [1.0, 1.0, 0.94, 2.0], "600 K": [1.1, 1.1, 1.1, 1.7], "900 K": [1.3, 1.3, 1.3, 1.6]}, "highest_power_factor_over_relaxation_time_1e10_W_per_m_K2_s": {"300 K": 8.5, "600 K": 22, "900 K": 35}, "doping_at_that_power_factor_per_cm3": {"300 K": 1e+21, "600 K": 8e+20, "900 K": 7e+20}, "seebeck_coefficient_at_that_power_factor_microvolt_per_K": {"300 K": 58, "600 K": 103, "900 K": 145}, "with_a_coefficient_of_at_least_100_microvolt_per_K": {"highest_power_factor_over_relaxation_time_1e10_W_per_m_K2_s": {"300 K": 7.0}, "doping_at_that_power_factor_per_cm3": {"300 K": 6e+19}, "seebeck_coefficient_at_that_power_factor_microvolt_per_K": {"300 K": 159}}, "gap_of_these_bands_eV": 1.36}, "structure": {"cell": {"a": 14.634, "b": 3.837, "c": 9.518, "beta": 96.96}, "sites": [["Sb", "4i", 0.0069, 0, 0.2867], ["Sb", "4i", 0.2497, 0, 0.6925], ["Se", "4i", 0.358, 0, 0.4966], ["S", "4i", 0.1495, 0, 0.1654], ["S", "4i", 0.4315, 0, 0.1451]], "relaxed_in": "r²SCAN+rVV10", "starting_structure": "a calculated one from the Alexandria database"}, "ground_state": {"method": "r²SCAN+rVV10", "program": "dft", "energy_above_hull_meV_per_atom": 57, "magnetic_order": "none"}, "notes_on_the_results": {"notes": ["The bands are r²SCAN's, corrected by a fit to HSE06's own levels at 41 k-points. Near the edges the fit misses a point that is left out of it by about 6 meV, on average.", "The bands have a gap of 1.36 eV, against a gap of 1.07 eV in r²SCAN with spin–orbit coupling.", "Within 0.3 eV of their top, the valence bands have maxima at a point near k = (0.83, 0, −0.27) (2 valleys) and at the zone-boundary point k = (1, 0, −0.5) (one valley, 0.25 eV lower). Here k is in the reciprocal axes of the conventional cell. Valleys with a barrier of under 15 meV between them count as one. Where two bands cross, the interpolation can make the crossing look like a valley.", "The sums count the calculated bands' states within 1.2 eV of the band edges, with BoltzTraP2's limit on the Fermi function's argument (fd._FD_XMAX) set to 60. For the second set, our script finds the mean squared velocity at each energy in bins of 0.005 meV, on up to eight randomly shifted k-meshes.", "BoltzTraP2 interpolated the bands from 1,276 k-points that symmetry leaves distinct, and misses further points near the edges by about 1 meV. The crystal's lattice planes lie up to 9.4 Å apart, so each k-point near a band edge was put on a line of 12 across the zone, at right angles to those planes. As a check, the sums were repeated with lines of half as many, and with a Fourier series that is smoother from one line to the next, each time with other random shifts. That changes the given tables of Seebeck coefficients and conductivities by 4% or less, with a coefficient's size taken as at least 86 μV/K and at most 500. Any that it changes by over 5%, or doesn't give, is null, as is an axis's coefficient wherever its conductivity is. So is any mass or power factor that rests on one, or itself changes by over 10%, or whose best doping isn't settled.", "The undoped values hang on the gap, and the coefficient above all on the assumption that electrons and holes have the same relaxation time. At 600 and 900 K they hold only for a perfect crystal, since a real one's defects can outnumber so few carriers. At 300 K so few carriers cross the gap that they aren't given.", "The highest power factor is sought among the dopings of 10¹⁷ to 10²¹ per cm³ that give the coefficient the carriers' own sign, and leave the Fermi level within 0.5 eV of the gap. At 300 K it is still rising at one of those limits. At 300 K its coefficient is under 100 μV/K in size, so the carriers' own conduction of heat would leave a poor thermoelectric.", "The remaining notes are on the crystal's structure and ground state.", "The crystal's relaxation began in space group P-1 with 10 atoms in the primitive cell, and ended within 0.03 Å of the higher symmetry of space group C2/m.", "Started from a learned potential's guess instead, DFT relaxes the crystal into another form, with space group C2/m and 25.88 Å³ per atom, which is 13 meV per atom lower, and which the energy above the hull doesn't count."]}, "run_times": {"this_property": ["r²SCAN single point (10 atoms, 36 k-points): 8 s on 4 vCPUs (AMD EPYC).", "r²SCAN single point (10 atoms, 150 k-points): 12 s on 16 vCPUs (AMD EPYC).", "r²SCAN single point with band energies, 2 runs (10 atoms, 36 k-points): 9 s (bands at 155 k-points) and 9 s (bands at 74 k-points) on 16 vCPUs (AMD EPYC).", "r²SCAN single point with band energies, 2 runs (10 atoms, 36 k-points): 10 s (bands at 15 k-points) and 15 s (bands at 30 k-points) on 4 vCPUs (AMD EPYC).", "r²SCAN+SOC single point with band energies, 10 runs (10 atoms, 36 k-points): from 18 s (bands at 4 k-points) to 51 s (bands at 91 k-points) on 16 vCPUs, summing to 6.2 min.", "Gaussian-process model of a hybrid's correction to the bands, 3 runs: 2 to 3 s each on 4 vCPUs (Intel Xeon), summing to 7 s.", "HSE06+SOC single point with band energies, 2 runs (10 atoms, 20 k-points, light settings): 2.6 min (bands at 12 k-points) and 2.9 min (bands at 18 k-points) on 16 vCPUs (Intel Xeon).", "r²SCAN+SOC single point with band energies, 6 runs (10 atoms, 36 k-points): from 61 s to 95 s (both of those: bands at 122 k-points) on 16 vCPUs (Intel Xeon), summing to 7.5 min.", "BoltzTraP2, band interpolation and Boltzmann transport, 3 runs (10 atoms, 9 bands): from 20 s (916 irreducible k-points) to 39 s (1,276 irreducible k-points) on 4 vCPUs (AMD EPYC), summing to 80 s.", "BoltzTraP2, band interpolation and search for valleys (10 atoms, 9 bands, 551 irreducible k-points): 9 s on 4 vCPUs (AMD EPYC).", "Together these used 5.4 vCPU-hours."]}}